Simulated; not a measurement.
{"formula": "Rb3OCl", "space_group": "Pnma", "property": "spin–orbit splittings at the band edges", "method": {"name": "r²SCAN with spin–orbit coupling", "program": "dft", "known_error": "In our tests on 11 semiconductors with no atom heavier than tellurium, r²SCAN's split-off energies were typically 5% under the measured ones (in Carrier and Wei, arXiv:cond-mat/0403409), while its gaps are usually too narrow, and its spin splittings have had only one test against measurement (Sakano et al., arXiv:1205.3005)."}, "notes": ["The bands, and so the gap, were made self-consistent with spin–orbit coupling, with no atom moved.", "The crystal has an inversion, which with time reversal keeps every level twofold, so no band's spins are split.", "Coordinates of k are in the reciprocal axes of the conventional cell.", "The remaining notes are on the crystal's structure and ground state.", "The gap in r²SCAN+rVV10 is typically 20 to 30% too narrow, by our tests."], "caution": "The crystal's structure or ground state is in some doubt; see the notes after the results.", "values": {"r²SCAN_gap_without_the_coupling_eV": 1.92, "r²SCAN_gap_with_the_coupling_eV": 1.92, "valence_top_at": "zone-boundary point k = (0, 0.5, 0.5)", "conduction_bottom_at": "Γ", "valence_spin_splitting_meV": 0, "valence_spin_splitting_coefficient_α_eV_Å": 0, "conduction_spin_splitting_meV": 0, "conduction_spin_splitting_coefficient_α_eV_Å": 0}, "structure": {"cell": {"a": 8.578, "b": 4.293, "c": 15.475}, "sites": [["Rb", "4c", 0.0227, 0.25, 0.0972], ["Rb", "4c", 0.1668, 0.25, 0.5031], ["Rb", "4c", 0.3049, 0.25, 0.7887], ["O", "4c", 0.1747, 0.25, 0.9383], ["Cl", "4c", 0.408, 0.25, 0.1741]], "relaxed_in": "r²SCAN+rVV10", "starting_structure": "a calculated one from the Materials Project"}, "ground_state": {"method": "r²SCAN+rVV10", "program": "dft", "energy_above_hull_meV_per_atom": 0, "magnetic_order": "none"}, "notes_on_the_results": {"notes": ["Without the coupling, neither edge is a threefold level that lies clear of the other bands, so no split-off energy is given.", "The remaining notes are on the crystal's structure and ground state.", "Learned potentials relaxed some other structures of this formula and put them higher, and DFT didn't calculate them, so one may still be lower."]}, "run_times": {"this_property": ["r²SCAN single point, 2 runs (20 atoms): 7 s (16 k-points) and 15 s (72 k-points) on 4 vCPUs (AMD EPYC).", "r²SCAN single point with band energies (20 atoms, 16 k-points, bands at 42 k-points): 14 s on 16 vCPUs (Intel Xeon).", "r²SCAN single point with band energies (20 atoms, 16 k-points, bands at 8 k-points): 18 s on 4 vCPUs (Intel Xeon).", "r²SCAN+SOC single point with band energies (20 atoms, 16 k-points, with a search for the band edges over many further k-points): 22 s on 16 vCPUs (Intel Xeon).", "Together these used 12 vCPU-minutes."]}}